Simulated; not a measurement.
{"material": "amorphous SiO₂/largely crystalline HfO₂ with an oxide layer of 75% Y and 25% Ta", "family": "dipole layers between amorphous silica and largely crystalline hafnia", "design": {"dopant": "Y", "codopant": "Ta", "share": 25}, "added_cations_1e14_per_cm2": {"Ta": 1.81, "Y": 5.44}, "method": "Learned potentials made this structure. NEP89 quenched the two films, and PET-MAD relaxed them, and then, with every mass set to 25 u, melted the middle of the stack at 5000 K, held it at 3200 K for 4.5 ps, cooled it to 1400 K in 9 ps and then to 100 K, and relaxed it. r²SCAN at 500 eV (PAW, Γ point, dipole correction) then relaxed it for up to 12 steps, towards 0.12 eV/Å. Atoms tagged 0 stayed where the potentials put them, and those tagged 2 moved as one body. The undoped stacks' and crystalline oxides' values were calculated beforehand in the DFT code, with the same PAW files. A threshold shift is the vacuum step of a blank, which is the same stack with a layer of HfO₂, less this stack's.", "check_against_measurements": "This method missed its check: for six elements, differences between mean shifts were 0.32 V off, where 0.25 was allowed and predicting no change gives 0.44. That supports a large change's direction, and not its size. The other quantities are unchecked. Measured with Y alone, in other stacks: −0.14 V for 0.1 nm of its oxide, and −0.22 V for 0.7 nm (Zheng et al., IEEE Transactions on Electron Devices, 2022).", "limits": "There is no silicon channel, gate metal or fixed charge, and the layer was put at the interface by hand. The potentials have no explicit long-range electrostatics. PET-MAD's energies favour large dipoles more than r²SCAN's do, so it probably exaggerates differences between layers. The slab's free faces can set its gap. The melt's height is fixed by an assumed volume for each oxide, which the added thickness mostly repeats.", "note": "This is one small glass. Its step scatters from glass to glass by 0.6 to 1.2 V, depending on the layer, so only the mean of many is a prediction. A state's shares are as the DFT code divides it among the atoms, and another division would give other shares.", "zero_of_the_shifts": "The blank only adds HfO₂ to HfO₂, which should shift nothing, yet its vacuum step lies 0.26 ± 0.05 V from that of the stack with no layer, for an unknown cause. So the zero of these shifts is unsure by about that much, and those from the blank were mostly more negative than the measured ones. This layer's mean shift is negative from the blank and positive from the stack with no layer, so the calculation doesn't show which way it moves a threshold.", "threshold_shift_of_all_cells_V": {"mean": -0.205, "standard_error": 0.072, "cells": 128, "mean_from_the_stack_with_no_layer": 0.06}, "r2SCAN": {"vacuum_step_hafnia_less_silica_eV": -0.623, "slab_gap_eV": 3.8, "highest_filled_state_shares": {"Si": 0.0, "O": 0.96, "Hf": 0.04, "Y": 0.0, "Ta": 0.0}, "lowest_empty_state_shares": {"Si": 0.01, "O": 0.36, "Hf": 0.09, "Y": 0.02, "Ta": 0.53}, "threshold_shift_V": -1.682, "largest_force_left_eV_per_angstrom": 0.115, "dopants": {"Ta": {"effective_coordination_number": 5.13, "oxygen_bond_angstrom": 1.942, "share_of_its_oxygens_on_Si": 0.2, "share_of_its_oxygens_on_Hf": 0.6}, "Y": {"effective_coordination_number": 5.2, "oxygen_bond_angstrom": 2.292, "share_of_its_oxygens_on_Si": 0.61, "share_of_its_oxygens_on_Hf": 0.48}}, "Si_O_Si_bridges": 39, "oxygens_on_one_Si": 18, "O_O_bonds": 0}, "structure_from_the_learned_potentials": {"cell_angstrom": [10.5, 10.5, 30.0], "elements": "Si O Si Si Si O O Si O O Si O O O O O Si O Si O O O O Si O Si Si O O O O Si O O O Si Si Si O O O Si Si Si Si O Si O O O O O O Si O O Si O O O O O O O O O Si O O Si O O Hf Hf O O O O Hf O Hf O O O O O O O Hf O O O O Hf Hf O O O Hf Hf O O Hf Hf O O O Hf O O O O O O O Hf Hf O Hf O O O O O O O O Hf O Hf O Hf Hf O O Hf O Hf O Hf O Hf Hf O O O Y Y O Ta O Y O Y O O O O Ta Y O Y O O O O", "tags": "0001010000011000011101010110001101000011101101101010110000110100111010112122212111221112112122221221222122112211222122111122111212112112212211111111111111111111111111", "positions_angstrom": [[4.517, 4.554, 6.466], [3.075, 4.313, 7.159], [4.161, 9.939, 6.483], [5.489, 9.62, 11.836], [8.043, 7.101, 6.549], [4.147, 1.045, 10.476], [4.951, 3.144, 5.81], [3.866, 0.668, 8.964], [1.1, 3.578, 8.826], [8.564, 9.489, 8.915], [5.426, 1.963, 6.827], [10.102, 3.453, 10.775], [8.18, 2.633, 12.31], [9.339, 2.092, 8.554], [1.422, 2.11, 6.719], [8.844, 5.83, 5.952], [1.598, 0.598, 7.3], [6.152, 0.312, 12.78], [0.044, 5.879, 13.767], [6.35, 9.652, 10.439], [9.036, 8.365, 6.611], [3.53, 5.917, 11.481], [6.899, 2.22, 7.392], [10.062, 4.179, 16.147], [2.257, 0.732, 8.778], [4.991, 5.278, 11.157], [7.967, 9.223, 10.439], [7.51, 6.721, 8.046], [4.508, 1.939, 8.181], [8.569, 0.456, 6.658], [2.805, 8.304, 15.898], [1.939, 9.66, 15.596], [5.689, 4.797, 7.573], [1.324, 6.396, 12.915], [2.621, 10.382, 6.264], [6.006, 6.187, 8.345], [9.541, 4.578, 6.668], [8.461, 1.982, 7.173], [3.128, 1.474, 13.069], [5.52, 5.994, 9.829], [8.81, 10.087, 11.49], [9.264, 9.726, 7.447], [2.657, 5.496, 12.793], [8.424, 7.712, 14.847], [1.624, 3.633, 7.273], [9.594, 4.922, 12.832], [9.62, 3.369, 12.345], [5.227, 0.574, 6.012], [1.832, 9.885, 13.944], [0.638, 4.596, 6.409], [7.644, 6.839, 13.726], [5.017, 7.252, 7.624], [4.362, 9.982, 14.428], [3.283, 10.351, 13.304], [9.304, 4.631, 8.301], [4.519, 5.859, 5.475], [5.155, 7.275, 5.998], [0.322, 10.137, 7.492], [5.201, 6.691, 15.831], [3.844, 9.604, 11.964], [6.736, 7.377, 5.614], [2.624, 0.533, 16.181], [4.384, 8.617, 5.577], [4.37, 9.854, 8.123], [10.405, 5.272, 17.319], [5.836, 8.2, 12.543], [6.974, 7.082, 12.299], [8.979, 3.137, 6.151], [5.824, 7.366, 18.46], [10.008, 3.449, 9.186], [4.783, 3.665, 11.237], [7.892, 7.644, 11.044], [3.695, 2.926, 23.005], [1.935, 2.036, 20.13], [8.938, 1.515, 22.519], [3.697, 1.553, 24.479], [1.948, 4.043, 22.702], [7.15, 8.052, 20.814], [0.196, 2.929, 23.0], [0.255, 8.278, 20.891], [5.459, 1.609, 20.439], [5.749, 9.153, 16.707], [5.444, 1.515, 22.519], [3.693, 6.813, 24.45], [3.53, 9.186, 18.257], [7.685, 5.628, 19.944], [8.836, 8.165, 18.714], [1.95, 9.3, 22.691], [3.934, 3.984, 18.441], [8.405, 10.481, 17.659], [7.196, 4.374, 24.523], [1.165, 7.964, 18.564], [3.692, 4.371, 24.525], [0.198, 8.183, 22.971], [5.444, 5.521, 24.089], [8.944, 4.04, 22.708], [0.096, 2.831, 20.754], [3.701, 9.609, 24.509], [8.948, 0.259, 24.097], [1.172, 5.887, 18.665], [5.443, 4.041, 22.713], [0.198, 4.374, 24.518], [7.198, 8.18, 22.975], [4.022, 0.66, 17.765], [0.195, 6.813, 24.443], [5.441, 6.768, 22.497], [3.304, 0.366, 20.161], [8.82, 3.815, 20.2], [5.453, 9.298, 22.694], [1.948, 6.773, 22.493], [3.604, 5.625, 14.073], [8.049, 7.38, 16.356], [7.193, 1.555, 24.48], [0.2, 9.611, 24.509], [0.197, 1.554, 24.47], [9.05, 7.193, 20.467], [3.7, 8.181, 22.972], [7.193, 6.814, 24.451], [6.19, 10.307, 15.035], [2.098, 4.258, 19.299], [0.535, 4.796, 14.903], [3.336, 3.808, 16.19], [8.94, 6.77, 22.493], [7.202, 9.61, 24.514], [5.92, 10.476, 19.319], [3.753, 2.752, 20.847], [3.761, 7.924, 20.747], [1.947, 5.521, 24.081], [5.737, 3.713, 14.435], [7.193, 2.927, 23.006], [3.278, 6.162, 17.795], [7.007, 9.173, 18.318], [8.945, 5.521, 24.084], [0.863, 0.137, 19.285], [7.142, 2.741, 20.85], [5.45, 0.259, 24.098], [1.951, 1.517, 22.517], [10.211, 9.58, 18.024], [8.948, 9.298, 22.692], [1.951, 0.259, 24.095], [8.353, 3.472, 18.38], [2.208, 9.101, 20.01], [5.465, 6.768, 20.397], [5.782, 4.443, 17.085], [9.95, 7.204, 14.466], [8.467, 4.294, 15.9], [7.161, 2.525, 16.731], [6.118, 2.529, 12.728], [2.209, 3.939, 12.726], [4.716, 4.857, 15.434], [7.446, 1.413, 14.753], [7.596, 5.673, 17.615], [8.083, 9.295, 14.546], [8.946, 0.575, 13.346], [0.432, 9.581, 16.188], [6.244, 5.619, 12.129], [5.433, 1.157, 16.362], [2.761, 2.131, 18.283], [4.176, 7.697, 17.089], [2.785, 2.553, 11.161], [10.209, 5.569, 20.009], [1.809, 2.654, 14.809], [0.168, 2.698, 16.214], [4.871, 5.043, 19.813], [0.036, 2.29, 13.173], [5.24, 2.364, 18.589]]}, "structure_after_r2SCAN": {"cell_angstrom": [10.5, 10.5, 30.0], "elements": "Si O Si Si Si O O Si O O Si O O O O O Si O Si O O O O Si O Si Si O O O O Si O O O Si Si Si O O O Si Si Si Si O Si O O O O O O Si O O Si O O O O O O O O O Si O O Si O O Hf Hf O O O O Hf O Hf O O O O O O O Hf O O O O Hf Hf O O O Hf Hf O O Hf Hf O O O Hf O O O O O O O Hf Hf O Hf O O O O O O O O Hf O Hf O Hf Hf O O Hf O Hf O Hf O Hf Hf O O O Y Y O Ta O Y O Y O O O O Ta Y O Y O O O O", "tags": "0001010000011000011101010110001101000011101101101010110000110100111010112122212111221112112122221221222122112211222122111122111212112112212211111111111111111111111111", "positions_angstrom": [[4.517, 4.554, 6.466], [3.075, 4.313, 7.159], [4.161, 9.939, 6.483], [5.708, 9.77, 12.005], [8.043, 7.101, 6.549], [4.103, 1.056, 10.48], [4.951, 3.144, 5.81], [3.866, 0.668, 8.964], [1.1, 3.578, 8.826], [8.564, 9.489, 8.915], [5.426, 1.963, 6.827], [10.049, 3.533, 10.77], [8.267, 2.812, 12.472], [9.339, 2.092, 8.554], [1.422, 2.11, 6.719], [8.844, 5.83, 5.952], [1.598, 0.598, 7.3], [6.443, 0.426, 12.943], [0.208, 6.076, 13.731], [6.477, 9.816, 10.559], [9.036, 8.365, 6.611], [3.726, 5.912, 11.542], [6.899, 2.22, 7.392], [10.22, 4.519, 16.251], [2.257, 0.732, 8.778], [5.2, 5.302, 11.242], [8.077, 9.34, 10.485], [7.51, 6.721, 8.046], [4.508, 1.939, 8.181], [8.569, 0.456, 6.658], [2.925, 8.658, 16.123], [2.092, 10.017, 15.797], [5.689, 4.797, 7.573], [1.515, 6.498, 12.873], [2.621, 10.382, 6.264], [6.006, 6.187, 8.345], [9.541, 4.578, 6.668], [8.461, 1.982, 7.173], [3.622, 1.706, 13.32], [5.632, 5.946, 9.849], [8.969, 10.219, 11.483], [9.264, 9.726, 7.447], [2.878, 5.647, 12.908], [8.647, 7.901, 14.845], [1.624, 3.633, 7.273], [9.765, 5.089, 12.819], [9.723, 3.519, 12.381], [5.227, 0.574, 6.012], [2.098, 10.236, 14.143], [0.638, 4.596, 6.409], [7.796, 7.013, 13.789], [5.017, 7.252, 7.624], [4.661, 10.129, 14.692], [3.606, 10.576, 13.575], [9.304, 4.631, 8.301], [4.519, 5.859, 5.475], [5.155, 7.275, 5.998], [0.322, 10.137, 7.492], [5.331, 7.121, 15.968], [4.079, 9.828, 12.217], [6.736, 7.377, 5.614], [2.8, 0.893, 16.343], [4.384, 8.617, 5.577], [4.37, 9.854, 8.123], [10.593, 5.642, 17.386], [5.964, 8.287, 12.59], [7.132, 7.205, 12.354], [8.979, 3.137, 6.151], [5.953, 7.714, 18.665], [10.008, 3.449, 9.186], [5.034, 3.69, 11.417], [8.024, 7.768, 11.089], [3.823, 3.386, 23.157], [2.035, 2.439, 20.262], [9.066, 1.975, 22.672], [3.825, 2.014, 24.631], [2.076, 4.504, 22.855], [7.289, 8.57, 20.88], [0.324, 3.389, 23.152], [0.352, 8.714, 21.03], [5.583, 2.119, 20.603], [6.001, 9.482, 17.027], [5.572, 1.975, 22.671], [3.821, 7.273, 24.602], [3.699, 9.59, 18.425], [7.759, 6.044, 20.196], [8.961, 8.44, 18.8], [2.078, 9.76, 22.843], [4.042, 4.396, 18.574], [8.505, 10.812, 17.962], [7.324, 4.834, 24.676], [1.314, 8.344, 18.724], [3.82, 4.831, 24.677], [0.326, 8.644, 23.123], [5.572, 5.982, 24.241], [9.072, 4.501, 22.86], [0.217, 3.267, 20.904], [3.829, 10.07, 24.661], [9.076, 0.719, 24.249], [1.297, 6.276, 18.766], [5.571, 4.502, 22.865], [0.326, 4.834, 24.67], [7.326, 8.64, 23.127], [4.191, 1.057, 17.966], [0.323, 7.274, 24.595], [5.569, 7.229, 22.649], [3.38, 0.779, 20.309], [8.94, 4.233, 20.365], [5.581, 9.758, 22.846], [2.076, 7.233, 22.645], [3.827, 5.999, 14.147], [8.371, 7.52, 16.347], [7.321, 2.016, 24.633], [0.328, 10.071, 24.661], [0.325, 2.015, 24.622], [9.192, 7.596, 20.615], [3.828, 8.641, 23.125], [7.321, 7.274, 24.604], [6.457, 10.52, 15.336], [2.201, 4.658, 19.426], [0.646, 5.073, 14.952], [3.483, 4.21, 16.308], [9.068, 7.23, 22.646], [7.33, 10.071, 24.666], [5.982, 10.953, 19.542], [3.852, 3.173, 20.988], [3.908, 8.333, 20.894], [2.075, 5.982, 24.234], [5.943, 4.044, 14.712], [7.321, 3.388, 23.158], [3.427, 6.542, 17.939], [7.12, 9.552, 18.759], [9.073, 5.982, 24.236], [0.966, 0.53, 19.402], [7.262, 3.204, 21.016], [5.578, 0.72, 24.25], [2.079, 1.977, 22.67], [10.331, 9.927, 18.186], [9.076, 9.759, 22.844], [2.079, 0.72, 24.247], [8.448, 3.904, 18.549], [2.36, 9.503, 20.161], [5.612, 7.1, 20.574], [5.919, 4.904, 17.258], [10.145, 7.471, 14.313], [8.624, 4.586, 16.045], [7.233, 2.949, 16.859], [6.25, 2.676, 13.114], [2.496, 4.075, 13.003], [4.877, 5.263, 15.586], [7.596, 1.66, 14.919], [7.798, 6.072, 17.78], [8.278, 9.492, 14.629], [9.014, 0.746, 13.337], [0.57, 9.967, 16.344], [6.449, 5.727, 12.172], [5.594, 1.459, 16.536], [2.905, 2.537, 18.42], [4.349, 8.084, 17.281], [3.064, 2.644, 11.411], [10.295, 5.976, 20.081], [1.997, 2.914, 15.017], [0.38, 3.061, 16.392], [4.947, 5.421, 19.993], [0.191, 2.464, 13.18], [5.383, 2.801, 18.711]]}, "run_times": ["melt and quench of 2 cells with the learned potential PET-MAD, 64 runs (166 atoms): 3,038 to 5,411 s each on 4 vCPUs (AMD EPYC).", "r²SCAN relaxation, 128 runs (166 atoms): 117 to 782 s each on 16 vCPUs (AMD EPYC, Intel Xeon).", "HSE06 single point, 4 runs (166 atoms): 373 to 841 s each on 16 vCPUs (AMD EPYC, Intel Xeon)."]}